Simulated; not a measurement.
{"formula": "AgBS2", "space_group": "I-42d", "property": "lattice thermal conductivity", "of": {"temperature_K": 600}, "method": {"name": "the phonons' Boltzmann equation with three-phonon, four-phonon and isotope scattering, and wave-like tunnelling between branches, on forces from r²SCAN", "program": "The DFT code, phono3py 4.13 and FourPhonon 1.3, with our own scripts for the force constants", "known_error": "In our test of r²SCAN near 300 K on 7 crystals with such strongly damped phonons, it was typically a factor of 1.4 from the measured value, and mostly too low."}, "notes": ["The crystal is taken as perfectly ordered, and any mixing of its elements on one kind of site, as in a solid solution, would usually lower the conductivity, and greatly if their masses differ widely.", "The conductivity is a mean over directions, for the perfect lattice as it is at 0 K, whether or not that survives to this temperature.", "The force constants were fitted to the forces in 140 randomly displaced supercells, with Born charges found by perturbation theory with r²SCAN.", "The strongest bonds set the cubic forces' share, which says little of a loosely held atom.", "The carriers' medians are weighted by the heat that each mode carries, and that of the free path needn't be the product of the other two. These medians follow whichever modes still carry the heat, so more scattering can raise them.", "Branches are counted from the lowest at each wavevector.", "The phonons' mesh has 1,134 wavevectors, and a listed mode's share of the heat is that of all its equivalent wavevectors together. The modes nearest Γ also stand for the longer waves that the mesh misses, so their shares, and those of the lowest frequencies, depend on the mesh. The four-phonon rates are sampled at random, so the lifetime and share of a mode that is scattered mostly that way can be far off.", "Tunnelling between branches is in the conductivity, and is left out of the shares of the heat and of the medians.", "The grains' walls are taken to scatter every phonon. The values by axis within one grain have the bulk crystal's tunnelling.", "Wavevectors q are in the reciprocal axes of the conventional cell.", "The remaining notes are on the crystal's structure and ground state.", "r²SCAN puts Cu's and Ag's filled d levels too high, so such a compound's gap is typically 0.6 to 1.1 eV too narrow, and can close."], "caution": "Some of these results are doubtful; see the notes after them.", "structure": {"cell": {"a": 5.499, "c": 8.539}, "sites": [["Ag", "4a", 0, 0, 0], ["B", "4b", 0, 0, 0.5], ["S", "8d", 0.3397, 0.25, 0.125]], "relaxed_in": "r²SCAN", "starting_structure": "a calculated one from the Alexandria database"}, "values": {"conductivity_W_per_m_K": 1.5, "conductivity_by_axis_W_per_m_K": {"a": 1.5, "b": 1.5, "c": 1.3}, "isotopically_pure_conductivity_W_per_m_K": 1.5, "conductivity_in_100_nm_grains_W_per_m_K": 1.4, "conductivity_by_axis_within_one_100_nm_grain_W_per_m_K": {"a": 1.4, "b": 1.4, "c": 1.3}, "frequency_below_which_heat_is_carried_in_100_nm_grains_cm-1": {"50%": 77, "90%": 358}, "percent_of_heat_by_the_lowest_three_branches_in_100_nm_grains": 42, "lattice_thermal_diffusivity_mm2_per_s": 0.6, "isochoric_heat_capacity_MJ_per_m3_K": 2.42, "heat_carriers": {"median_free_path_nm": 1.6, "median_speed_km_per_s": 2.0, "median_lifetime_ps": 1.5, "percent_of_heat_capacity_that_carries_half_the_heat": 8.2}, "frequency_below_which_heat_is_carried_cm-1": {"50%": 66, "90%": 352}, "percent_of_heat_by_frequency_cm-1": {"0 to 100": 54, "100 to 200": 13, "200 to 300": 15, "300 to 400": 11, "400 to 500": 1, "500 to 600": 2, "over 600": 4}, "percent_of_heat_by_branch": {"1": 14, "2": 18, "3": 13, "4": 2, "5": 4, "6": 2, "7 to 24": 46}, "modes_that_carry_the_most_heat": [{"branch": 3, "at": "q = (1/9, 0, 0)", "equivalent_wavevectors": 4, "frequency_cm-1": 37, "speed_km_per_s": 5.0, "lifetime_ps": 6.4, "percent_of_heat": 3.5}, {"branch": 2, "at": "q = (1/9, 0, 0)", "equivalent_wavevectors": 4, "frequency_cm-1": 20, "speed_km_per_s": 2.9, "lifetime_ps": 18, "percent_of_heat": 3.2}, {"branch": 3, "at": "q = (0, 0, 1/7)", "equivalent_wavevectors": 2, "frequency_cm-1": 26, "speed_km_per_s": 4.4, "lifetime_ps": 15, "percent_of_heat": 2.4}, {"branch": 1, "at": "q = (1/9, 0, 1/7)", "equivalent_wavevectors": 8, "frequency_cm-1": 19, "speed_km_per_s": 2.0, "lifetime_ps": 14, "percent_of_heat": 1.8}, {"branch": 5, "at": "q = (1/9, 1/9, 0)", "equivalent_wavevectors": 4, "frequency_cm-1": 54, "speed_km_per_s": 3.9, "lifetime_ps": 4.8, "percent_of_heat": 1.3}, {"branch": 2, "at": "q = (2/9, 1/9, 1/7)", "equivalent_wavevectors": 16, "frequency_cm-1": 40, "speed_km_per_s": 2.0, "lifetime_ps": 5.8, "percent_of_heat": 1.2}, {"branch": 2, "at": "q = (2/9, 0, 0)", "equivalent_wavevectors": 4, "frequency_cm-1": 38, "speed_km_per_s": 2.3, "lifetime_ps": 14, "percent_of_heat": 1.1}, {"branch": 3, "at": "q = (1/9, 0, 1/7)", "equivalent_wavevectors": 8, "frequency_cm-1": 38, "speed_km_per_s": 3.1, "lifetime_ps": 3.1, "percent_of_heat": 1.0}], "heat_capacity_weighted_anharmonic_linewidth_percent_of_frequency": 6.3, "cubic_forces_at_classical_thermal_displacements_percent_of_harmonic": 24, "four_phonon_percent_of_heat_carrying_phonons_scattering": 32, "tunnelling_percent_of_conductivity": 29}, "ground_state": {"method": "r²SCAN", "program": "dft", "energy_above_hull_meV_per_atom": 44, "magnetic_order": "none"}, "notes_on_the_results": {"notes": ["The conductivity would be 49% higher without four-phonon scattering, and 1% lower in the relaxation-time approximation.", "Our own correction for the longest sound waves, which phono3py's mesh samples poorly, gives 5% of the conductivity.", "Tunnelling isn't calculated again for the mean values without four-phonon scattering, with one isotope of each element and in grains, but is held at 0.42 W/(m K).", "By the fitted force constants, the lowest optical mode at Γ is 45 cm⁻¹, moving the atoms mostly perpendicular to c, with 85% of its kinetic energy on Ag and 15% on S; and the lowest mode of the waves that double the cell, at q = (1/2, 0, 1/2), is 39 cm⁻¹, with 77% of its kinetic energy on Ag and 20% on S. Under 40 cm⁻¹ the fit can be off by tens of cm⁻¹, and can hide a weak instability.", "At 600 K its phonons are strongly damped. Heat then also shifts their frequencies, which is left out, and can change the value by a third or more.", "A separate calculation of its harmonic spectrum, by frozen waves, found no imaginary mode at its own wavevectors.", "The remaining notes are on the crystal's structure and ground state.", "The crystal lies 44 meV per atom above another structure of this formula, one built by analogy with a form of NaBS₂, in space group R3c."]}, "run_times": {"this_property": ["Drawing of randomly displaced supercells: 1 s on 4 vCPUs (Intel Xeon).", "r²SCAN single point, 44 runs: from 7 s (32 atoms, 18 k-points) to 20 s (40 atoms, 12 k-points) on 16 vCPUs, summing to 7.9 min.", "r²SCAN single point, 100 runs: from 10 s (24 atoms, 12 k-points) to 26 s (32 atoms, 12 k-points) on 4 vCPUs (AMD EPYC), summing to 29 min.", "r²SCAN DFPT permittivity and Born charges with their ground state (8 atoms, 5×5×5 k-mesh, further k-points of its own for the field's response): 19 s on 4 vCPUs (AMD EPYC).", "phono3py and FourPhonon, phonon Boltzmann transport with three-phonon scattering and randomly sampled four-phonon processes, after a fit of force constants to given forces (8 atoms, 1,134 three-phonon q-points): 2.1 min on 16 vCPUs (Intel Xeon).", "Together these used 4.6 vCPU-hours."]}}